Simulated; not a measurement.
{"formula": "NaCaMnH6", "space_group": "F-43m", "property": "magnetic ground state among collinear orders", "method": {"name": "r²SCAN", "program": "dft", "known_error": "On insulators without a U in our tests, it told rightly whether a magnet has a net moment or is an antiferromagnet in 124 of 135, missed measured ordered moments by 0.4 μB on average, and gave an order to 9 of 22 that really have none. Its competing phases and elements may have used any of our builds. Put on one zero, their energies agreed within 0.13 meV per atom in nine of ten, but about one magnetic run in fifty ended in another state."}, "notes": ["The moments are spins alone, and a site's is that within a sphere whose radius is about 0.4 of its atom's shortest bond."], "caution": "Some of these results are doubtful; see the notes after them.", "structure": {"cell": {"a": 7.129}, "sites": [["Na", "4a", 0, 0, 0], ["Ca", "4b", 0.5, 0.5, 0.5], ["Mn", "4c", 0.25, 0.25, 0.25], ["H", "24g", 0.0204, 0.25, 0.25]], "relaxed_in": "r²SCAN", "starting_structure": "a calculated one, made by putting other elements into a structure from the Materials Project or the Crystallography Open Database and relaxing it with the learned potential PET-OMat"}, "values": {"magnetic_order": "antiferromagnetic", "kind_of_order_is_decided_in_this_method": true, "net_moment_μB_per_formula_unit": 0.0, "site_moments_μB": {"Mn": [1.53, -1.53]}, "list_of_orders_from_another_structure_or_filling": [{"order": "the ground state's order (spins opposed in 2/3 of the Mn–Mn pairs at 5.04 Å and none at 7.13 Å)", "energy_meV_per_magnetic_atom": -178}, {"order": "spins opposed in half of the Mn–Mn pairs at 5.04 Å and all at 7.13 Å", "energy_meV_per_magnetic_atom": -32}, {"order": "parallel spins", "energy_meV_per_magnetic_atom": 0}, {"order": "spins opposed in 2/3 of the Mn–Mn pairs at 5.04 Å and 1/3 at 7.13 Å", "energy_meV_per_magnetic_atom": 0.9}]}, "ground_state": {"method": "r²SCAN", "program": "dft", "energy_above_hull_meV_per_atom": 10}, "notes_on_the_results": {"notes": ["By their coarse meshes of k-points, the list's energies can be several meV off.", "Spins are opposed in 2/3 of the Mn–Mn pairs at 5.04 Å and in none at 7.13 Å. The spins form alternating (100) layers, 3.6 Å apart.", "This is the lowest state found from eight collinear starts. The list's distances and energies, per Mn, are from rougher runs with fewer k-points, on the structure to which parallel spins first relaxed. With the two compared states relaxed and with the full k-points, this state lies 3.8 meV per Mn below parallel spins. The list leaves out the state without moments, which lies at +1487. In the list, the states at −32, 0 and +0.9 are metals.", "Parallel spins gain 198 meV per Mn by a distortion that changes the crystal's symmetry, to which an opposed order led, and the comparison allows for that.", "In its magnetic order, a distortion strains the crystal by up to 2.8% and shifts atoms by up to 0.05 Å, which is averaged out in the structure that is given.", "The list is from before parallel spins gained 198 meV per Mn, so its differences hold much of that gain, and aren't couplings of the spins.", "Without a U, the gap in r²SCAN of a compound with moments on an open d shell can be several times too narrow."]}}